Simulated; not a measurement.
{"formula": "V5Ge3", "space_group": "P6_3/mcm", "property": "magnetocrystalline anisotropy and orbital moments", "method": {"name": "r²SCAN with spin–orbit coupling, in the projected form, by second variation, summed by tetrahedra, without the spins' canting", "program": "dft", "known_error": "On 20 ferromagnetic metals in our tests, given their measured structures and orders, it had the measured easy direction for 16 and the anisotropy constant within a factor of two for 10, but another order can reverse its sign. r²SCAN has no unique form for spins that can tilt. On 60 random magnets with small cells, in the DFT code but with smearing, older PAW data and coarser k-meshes, the spin–orbit part in its multicollinear form, which we trust less, differed from the projected form's by a median of 21%, and had the other sign for 6."}, "notes": ["In the calculated order, spins are opposed in all of the V1–V1 pairs at 2.49 Å and in half of the V1–V2 pairs at 3.05 Å. An element's sites are numbered as they come in the structure. The real crystal's pattern can be another.", "The anisotropy is for 0 K, and includes the dipolar energy. We haven't tested the orbital moments against measurements.", "The remaining notes are on the crystal's structure and ground state.", "A real form can lie above another if it is made at high pressure or temperature. DFT can also misrank two forms, as r²SCAN puts rutile above anatase, and hcp Co above bcc.", "r²SCAN can give a metal moments that are too large, or that the real one lacks, and can choose the wrong order."], "caution": "The crystal's structure or ground state is in some doubt; see the notes after the results.", "structure": {"cell": {"a": 7.296, "c": 4.972}, "sites": [["V", "4d", "1/3", "2/3", 0], ["V", "6g", 0.2503, 0, 0.25], ["Ge", "6g", 0.6103, 0, 0.25]], "relaxed_in": "r²SCAN", "starting_structure": "a calculated one from the Materials Project"}, "values": {"anisotropy_constant_MJ_per_m3": 0.27, "anisotropy_energy_meV_per_magnetic_atom": 0.038, "easy_axis": "[210]", "hard_axis": "[0 −0.27 1]", "direction_is_clear_of_the_k_point_error": true, "spin_magnetisation_T": 0.17, "orbital_moments_μB": {"spins along [210]": {"V1": -0.011, "V2": -0.025}, "spins along [0 1 0.59]": {"V1": -0.012, "V2": -0.022}}}, "ground_state": {"method": "r²SCAN", "program": "dft", "energy_above_hull_meV_per_atom": 39, "magnetic_order": "ferrimagnetic"}, "notes_on_the_results": {"notes": ["Spin–orbit coupling is added to the collinear state by second variation. In r²SCAN the spin moments within atomic spheres are V1 0.81 and −1.02; V2 1.48 and −1.29 μB.", "The easiest direction is [210]. Spins along [0 1 0.59] cost 0.0383 meV per magnetic atom more, and along [0 −0.27 1], the hardest, 0.0515. The barrier between the first two is K = 0.268 MJ/m³, to within about 0.006 from the k-points and how they are summed. The order has less symmetry than the crystal, and these directions are for one of its domains.", "In meV per magnetic atom, the energy along [0 1 0.59] less that along [210] is made of +0.0355 from spin–orbit coupling in second variation with smearing, +0.0017 from removing the smearing and +0.0012 from the dipolar fields between the atoms (without a sample's shape). Half the change in each element's spin–orbit energy is V +0.0298, Ge +0.0062. That splits what two elements cause together equally between them, and would add up to the first part if second order were exact.", "Orbital moments are means over a site's atoms, projected on orthogonalised (Löwdin) atomic orbitals, in second variation, and positive where parallel to the atom's spin.", "The anisotropy field 2|K|/M would be 3.93 T and the hardness 3.39, but no field, magnetic hardness or energy product is given as a value where μ₀M is under 0.2 T.", "The dipolar part is summed over the spin density of the run without spin–orbit coupling. It leaves out each atom's field on itself, taking an atom to be all the points that lie nearest to it. With touching spheres as the atoms, it would be +0.0015 meV per magnetic atom, in place of +0.0012.", "In its projected form, r²SCAN sees the spin density only along the direction that is being tested, so a tilt of the spins away from that direction has no exchange field. Symmetry lets the spins cant when they lie along some of these directions. The projected form leaves out the energy of that canting, which can exceed the whole anisotropy, and reverse its sign.", "The finest k-mesh has 1,200 points. The directions' energies are summed on it by tetrahedra, which have no smearing but converge more slowly with the k-mesh. The density, the spin and orbital moments and the elements' shares have a Gaussian smearing of 0.1 eV. The PAW data and the cutoff, of 429 eV, are the defaults of the DFT code.", "The remaining notes are on the crystal's structure and ground state.", "The crystal lies 39 meV per atom above another structure of this formula, one from the Materials Project in space group I4/mcm.", "A non-collinear magnetic order, of which none was calculated, is likely to be lower.", "In its magnetic order, a distortion strains the crystal by up to 0.6% and shifts atoms by up to 0.03 Å, which is averaged out in the structure that is given."]}, "run_times": {"this_property": ["r²SCAN single point (16 atoms, 150 k-points, spin-polarised): 42 s on 8 vCPUs (Intel Xeon).", "NumPy and SciPy, dipolar sum over the spin density: 7 s on 8 vCPUs (Intel Xeon).", "r²SCAN single point with force-theorem magnetic anisotropy, continued from the converged state (16 atoms, 150 k-points, 1,200-point k-mesh for the non-self-consistent bands, spin-polarised): 5.1 min on 8 vCPUs (Intel Xeon).", "Together these used 47 vCPU-minutes."]}}